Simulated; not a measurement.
{"formula": "ScHf3Ga12", "space_group": "P4mm", "property": "relaxed structure and formation energy", "method": {"name": "r²SCAN", "program": "dft", "known_error": "On alloys and other crystals with few anions or none in our tests, it missed measured formation enthalpies by 0.05 eV per atom and volumes by 1.5% on average. Its competing phases and elements may have used any of our builds. Put on one zero, their energies agreed within 0.13 meV per atom in nine of ten, but about one magnetic run in fifty ended in another state."}, "notes": ["The values with spin–orbit coupling rest on a further run, with no atom moved. All the others leave it out.", "The hull is built from a list of measured and predicted phases of these elements, in the same method. Most of those were relaxed by a learned potential and then loosely by DFT, which in a few left the potential's cell as it was.", "In our tests the cohesive energies of 22 transition metals missed by 0.4 eV per atom on average, and a compound carries its elements' errors in proportion.", "The states at the Fermi level are averaged over about 0.1 eV.", "A label such as Hf1 counts that element's sites, in the structure's order.", "The formation energy is relative to hcp Sc (ferromagnetic in r²SCAN, unlike the real metal; the moments lower that metal by about 40 meV per Sc atom), hcp Hf and α-Ga.", "Our list of phases has no other structure of this formula, so none was compared."], "values": {"formation_energy_eV_per_atom": -0.434, "energy_above_hull_meV_per_atom": 4, "cohesive_energy_eV_per_atom": 4.01, "band_gap_eV": 0.0, "states_at_fermi_level_per_eV_per_atom": 0.21, "unenhanced_sommerfeld_coefficient_mJ_per_K2_per_mol_of_atoms": 0.49, "density_g_per_cm3": 8.77, "volume_Å3_per_atom": 16.77, "magnetic_order": "none", "formation_energy_with_spin_orbit_eV_per_atom": -0.433, "band_gap_with_spin_orbit_eV": 0.0, "states_at_fermi_level_with_spin_orbit_per_eV_per_atom": 0.21, "dimensions_of_bonding": 3, "is_polar": true, "nearest_neighbours_Å": {"Ga–Ga": 2.78, "Hf–Ga": 2.78, "Sc–Ga": 2.78}, "neighbours": {"Sc": "12 Ga (4 at 2.78, 4 at 2.84 and 4 at 3.00 Å) [cuboctahedron]", "Hf1, Hf2 and Hf3": "12 Ga at 2.78 to 3.04 Å [cuboctahedron]", "Ga1, Ga2 and Ga3": "4 Hf at 2.78 to 2.79 Å and 8 Ga at 2.89 to 2.96 Å [cuboctahedron]", "Ga4": "4 Sc at 2.78 Å and 8 Ga (4 at 2.87 and 4 at 2.97 Å) [cuboctahedron]", "Ga5": "8 Ga (4 at 2.78, 2 at 2.87 and 2 at 2.89 Å), 2 Sc at 2.84 Å and 2 Hf at 2.86 Å [cuboctahedron]", "Ga6 and Ga7": "8 Ga at 2.78 to 2.96 Å and 4 Hf at 2.82 to 3.02 Å [cuboctahedron]", "Ga8": "8 Ga (4 at 2.78, 2 at 2.90 and 2 at 2.97 Å), 2 Sc at 3.00 Å and 2 Hf at 3.04 Å [cuboctahedron]"}, "shortest_distances_of_other_pairs_Å": {"Sc–Sc": 3.94, "Hf–Hf": 3.94}, "lowest_mixture_of_other_formulas": [{"formula": "HfGa3", "space_group": "I4/mmm", "share_of_atoms": 0.75, "formation_energy_eV_per_atom": -0.412, "structure_is_from": "the Materials Project"}, {"formula": "ScGa3", "space_group": "Pm-3m", "share_of_atoms": 0.25, "formation_energy_eV_per_atom": -0.513, "structure_is_from": "the Materials Project"}], "energy_above_that_mixture_meV_per_atom": 4}, "structure": {"cell": {"a": 3.936, "c": 17.323}, "sites": [["Sc", "1a", 0, 0, 0], ["Hf", "1a", 0, 0, 0.2383], ["Hf", "1b", 0.5, 0.5, 0.5004], ["Hf", "1b", 0.5, 0.5, 0.7357], ["Ga", "1a", 0, 0, 0.4958], ["Ga", "1a", 0, 0, 0.7463], ["Ga", "1b", 0.5, 0.5, 0.2409], ["Ga", "1b", 0.5, 0.5, 0.9978], ["Ga", "2c", 0.5, 0, 0.1186], ["Ga", "2c", 0.5, 0, 0.3685], ["Ga", "2c", 0.5, 0, 0.6188], ["Ga", "2c", 0.5, 0, 0.8695]], "relaxed_in": "r²SCAN", "before_relaxation": {"source": "a calculated one from the Materials Project", "space_group": "P4mm", "cell": {"a": 3.978, "c": 17.607}, "sites": [["Sc", "1a", 0, 0, 0], ["Hf", "1a", 0, 0, 0.2389], ["Hf", "1b", 0.5, 0.5, 0.5004], ["Hf", "1b", 0.5, 0.5, 0.7367], ["Ga", "1a", 0, 0, 0.4944], ["Ga", "1a", 0, 0, 0.7457], ["Ga", "1b", 0.5, 0.5, 0.2422], ["Ga", "1b", 0.5, 0.5, 0.995], ["Ga", "2c", 0.5, 0, 0.119], ["Ga", "2c", 0.5, 0, 0.369], ["Ga", "2c", 0.5, 0, 0.6191], ["Ga", "2c", 0.5, 0, 0.8688]]}}, "notes_on_the_results": {"notes": ["DFT reaches this structure both by itself and after a learned potential has taken the relaxation's first steps. No distortion of lower symmetry was looked for, except any that an order of spins or orbitals brings, so the crystal may be unstable against one.", "No moments survive from a start with parallel spins."]}, "run_times": {"relaxation_and_ground_state": ["The learned potential PET-MAD, first guess at the structure, which DFT may not use (16 atoms): 10 s on 4 vCPUs (AMD EPYC).", "r²SCAN single point, 5 runs (16 atoms): from 22 s (32 k-points, spin-polarised) to 62 s (324 k-points) on 4 vCPUs (Intel Xeon 6975P-C), summing to 3.0 min.", "r²SCAN relaxation, 3 runs (16 atoms): from 33 s (50 k-points, 6 steps) to 1.8 min (324 k-points, 5 steps) on 4 vCPUs (Intel Xeon), summing to 4.1 min.", "r²SCAN single point with band energies (16 atoms, 196 k-points, bands at 111 k-points): 1.8 min on 4 vCPUs (Intel Xeon 6975P-C).", "r²SCAN single point with density of states (16 atoms, 98 k-points, 784-point k-mesh for the density of states): 57 s on 4 vCPUs (Intel Xeon 6975P-C).", "r²SCAN+SOC single point with density of states (16 atoms, 98 k-points, 784-point k-mesh for the density of states): 6 s on one H100 GPU.", "Together these used 40 vCPU-minutes and 6 s of an H100."]}}